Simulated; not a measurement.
{"material": "amorphous Ti₄₀La₃₇Bi₂₃ oxide", "family": "optical oxide films and glasses", "design": {"base": "Ti", "second": "Bi", "second_percent": 23, "third": "La", "third_percent": 37, "fourth": null, "fourth_percent": 0}, "nominal_atomic_percent": {"Bi": 8.52, "La": 13.7, "O": 62.96, "Ti": 14.81}, "method": "One cell of this glass, which learned potentials quenched from the melt and DFT then relaxed. One cell's values scatter about the glass's. Springs kept the hot anions from pairing. So fast a quench leaves more disorder than a real glass has, and the composition may really crystallise or unmix. VASP then calculated the cells in r²SCAN+rVV10 at one k-point, without spin. A cell counts as relaxed if no force is over 0.15 eV/Å. A learned potential proposes how the ions follow a strain or a field, and directions in which it slides are pinned. That can leave one cell's modulus a fifth too high. The moduli are Voigt's averages, an upper bound. Neighbours are counted within 1.32 times the cation's usual distance to its three nearest anions, and their means are over the cations. The mean bond length averages each kind of bond's median. The formation energy is from the elements' crystals and molecules, whose runs had their own cutoff and k-meshes, with no correction. ε∞ and the Born charges are plain r²SCAN's. ε∞ and the Born charges are from our DFT code, by perturbation theory on a 3×3×3 mesh, and the ions' part of κ from its r²SCAN+rVV10 forces at one k-point. For the charges and the ions' part, our DFT code first relaxed each cell's atoms and volume again, in r²SCAN+rVV10. ε∞, the other values and any relaxed structure shown are of the cells as VASP had relaxed them. The spectrum is VASP's r²SCAN+U, with a U of 3 eV on La's 4f shell, in Dudarev's form. It is of independent electrons on a 2×2×2 mesh, with the empty bands raised by HSE06's shift from r²SCAN+U's levels. Tauc's line is fitted where α is 30,000 to 200,000 per cm, and no gap is given where it ends well below the cells' lowest transitions. The index is at 633 nm, from our DFT code's ε∞, with that spectrum's dispersion.", "check_against_measurements": {"summary": "Against measurements on dense films and bulk glasses of oxides and oxynitrides, this method's mean error, and its root-mean-square error in a change, were: density 1% low and 5% (45 cases); Young's modulus 18% low and 21% (29 cases); index 1% high and 3% (34 cases); dielectric constant κ 3% low and 37% (76 cases); Tauc gap 13% low and 23% (31 cases, and 1 with no value). Over amorphous materials of all sorts, they were 1% high and 2% for 50 bond lengths, and 1% high and 13% for 53 coordination numbers. No formation energy or thermal conductivity was compared. Those cases had ε∞, the Born charges and the forces from VASP, so the index and κ with our DFT code's haven't been compared with measurements. Those cases had no U on La, so the Tauc gap and the index with it haven't been compared with measurements.", "properties": {"density": {"bar": "met", "least_change_taken_as_resolved": "12%"}, "Young's modulus": {"bar": "missed, with an error in a change of 21% (23% among films), against a bar of 11% and 64% for predicting no change", "least_change_taken_as_resolved": "26%"}, "refractive index": {"bar": "missed, with an error in a change of 4.1% among films, against a bar of 3.5% and 19% for predicting no change", "least_change_taken_as_resolved": "7%"}, "dielectric constant κ": {"bar": "missed, with an error in a change of 37% (45% among films), against a bar of 15% and 90% for predicting no change", "least_change_taken_as_resolved": "57%"}, "Tauc gap": {"bar": "missed, with an error in a change of 23%, against a bar of 9% and 39% for predicting no change", "least_change_taken_as_resolved": "26%"}, "mean bond length": {"bar": "missed, with an error in a change of 2.7% among films, against a bar of 2% and 22% for predicting no change", "least_change_taken_as_resolved": "4%"}, "mean coordination number": {"bar": "missed, with an error in a change of 13% (15% among films), against a bar of 10% and 69% for predicting no change", "least_change_taken_as_resolved": "17%"}}}, "known_limit": "In the comparison with measurements, five of nine films with much La or Zr had a calculated κ of 1.6 to 1.8 times the measured one, though two of LaLuO₃ had a third too little. So a rise in κ that comes from adding either may not be real.", "atoms_in_the_cell": {"Bi": 8, "La": 14, "O": 63, "Ti": 15}, "density_g_per_cm3": 5.939, "youngs_modulus_gpa": 64.193, "mean_coordination": 6.027, "mean_bond_length_angstrom": 2.261, "formation_energy_ev_per_atom": -3.115, "static_dielectric_constant": 25.228, "refractive_index": 2.204, "tauc_gap_ev": 4.057, "bulk_modulus_gpa": 74.679, "shear_modulus_gpa": 23.657, "electronic_dielectric_constant": 4.627, "hse06_gap_between_levels_at_gamma_ev": 4.165, "failures": [], "structure_from_the_learned_potential": {"cubic_cell_side_angstrom": 11.481, "positions_angstrom": {"Bi": [[6.618, 3.584, 6.387], [2.38, 11.394, 10.413], [6.537, 0.133, 4.689], [9.886, 5.768, 7.725], [4.585, 6.684, 8.407], [2.029, 2.381, 7.543], [0.894, 7.834, 9.227], [7.096, 8.68, 6.719]], "La": [[8.025, 6.306, 4.468], [5.658, 11.419, 8.306], [3.017, 9.37, 5.67], [1.377, 5.548, 5.627], [6.325, 0.495, 0.545], [5.512, 8.651, 2.531], [0.447, 9.912, 1.547], [8.04, 2.889, 9.661], [0.743, 0.752, 4.268], [11.216, 2.021, 11.016], [4.616, 3.399, 3.243], [2.926, 6.323, 0.359], [9.218, 10.263, 10.067], [10.34, 9.066, 5.114]], "O": [[11.458, 3.067, 4.472], [3.762, 1.584, 8.626], [6.124, 6.848, 10.77], [10.409, 10.498, 7.832], [7.054, 1.817, 2.695], [4.685, 10.845, 10.482], [2.198, 2.009, 11.032], [11.291, 4.082, 0.765], [3.361, 4.121, 1.303], [2.926, 1.653, 3.51], [6.077, 6.814, 6.346], [4.968, 6.346, 1.718], [3.741, 4.224, 10.06], [6.664, 4.194, 1.357], [5.536, 2.529, 10.602], [9.33, 3.897, 2.78], [6.341, 2.309, 8.143], [10.117, 4.041, 9.919], [7.86, 11.324, 6.9], [0.406, 6.882, 7.437], [4.757, 4.224, 7.412], [5.173, 8.813, 8.732], [10.851, 10.503, 3.407], [0.021, 11.067, 11.044], [8.46, 6.123, 0.161], [10.758, 6.609, 1.111], [1.852, 9.872, 8.205], [2.885, 7.262, 9.563], [6.532, 9.544, 0.477], [7.299, 0.09, 9.943], [9.316, 4.655, 5.538], [0.724, 5.159, 3.158], [9.927, 6.83, 9.707], [4.064, 8.501, 0.396], [9.89, 7.504, 3.22], [2.446, 11.129, 1.114], [2.023, 0.692, 6.373], [0.893, 1.101, 8.727], [4.254, 7.751, 4.268], [3.344, 6.887, 6.583], [7.875, 8.478, 9.243], [5.231, 11.033, 2.873], [0.841, 5.921, 10.458], [3.367, 4.934, 4.676], [4.398, 1.637, 1.324], [7.69, 5.439, 8.751], [7.409, 7.125, 2.203], [0.747, 10.136, 5.802], [0.016, 3.91, 7.051], [0.685, 7.512, 4.533], [11.413, 1.847, 2.086], [5.684, 2.054, 5.221], [8.806, 2.557, 7.084], [8.992, 7.432, 6.458], [9.549, 9.079, 0.728], [5.968, 5.092, 4.395], [7.415, 8.785, 4.569], [2.556, 10.468, 3.647], [10.692, 1.127, 6.164], [9.577, 1.141, 9.214], [8.56, 2.111, 0.378], [5.177, 10.503, 5.991], [1.53, 7.705, 1.812]], "Ti": [[4.736, 3.129, 8.942], [10.318, 3.154, 5.947], [9.354, 0.753, 7.42], [11.143, 3.555, 2.567], [0.289, 6.856, 2.816], [3.462, 0.213, 2.574], [10.7, 5.433, 11.008], [5.275, 9.047, 10.718], [7.925, 6.811, 9.899], [8.01, 3.018, 1.85], [4.592, 6.246, 5.181], [6.519, 5.992, 0.949], [3.734, 2.894, 0.079], [9.19, 7.504, 1.428], [0.703, 11.013, 7.449]]}}, "structure_relaxed_by_dft": {"cubic_cell_side_angstrom": 11.431, "positions_angstrom": {"Bi": [[6.591, 3.554, 6.322], [2.349, 11.326, 10.333], [6.478, 0.1, 4.691], [9.842, 5.732, 7.707], [4.558, 6.64, 8.39], [2.05, 2.374, 7.48], [0.854, 7.806, 9.188], [7.06, 8.63, 6.742]], "La": [[7.992, 6.271, 4.483], [5.616, 11.363, 8.248], [2.911, 9.273, 5.612], [1.325, 5.48, 5.558], [6.306, 0.49, 0.553], [5.456, 8.588, 2.501], [0.431, 9.873, 1.545], [7.981, 2.893, 9.657], [0.766, 0.745, 4.23], [11.161, 2.017, 10.982], [4.592, 3.379, 3.198], [2.896, 6.284, 0.361], [9.188, 10.236, 10.015], [10.218, 9.068, 5.074]], "O": [[0.135, 3.104, 4.492], [3.777, 1.57, 8.591], [6.102, 6.81, 10.766], [10.308, 10.462, 7.75], [6.998, 1.806, 2.744], [4.662, 10.818, 10.458], [2.175, 1.996, 10.94], [11.212, 4.084, 0.809], [3.311, 4.092, 1.266], [2.943, 1.629, 3.498], [6.066, 6.763, 6.343], [4.938, 6.251, 1.749], [3.7, 4.221, 9.972], [6.685, 4.13, 1.331], [5.526, 2.57, 10.549], [9.301, 3.818, 2.879], [6.329, 2.305, 8.096], [10.056, 4.016, 9.922], [7.769, 11.398, 6.795], [0.383, 6.827, 7.394], [4.753, 4.225, 7.337], [5.141, 8.775, 8.71], [10.742, 10.477, 3.366], [0.011, 11.01, 10.955], [8.452, 6.077, 0.199], [10.742, 6.649, 1.097], [1.792, 9.75, 8.078], [2.871, 7.274, 9.563], [6.53, 9.514, 0.468], [7.264, 0.088, 9.868], [9.562, 4.788, 5.49], [0.745, 5.171, 3.11], [9.881, 6.824, 9.701], [4.075, 8.462, 0.435], [9.857, 7.48, 3.222], [2.393, 11.108, 1.066], [2.03, 0.65, 6.331], [0.884, 1.079, 8.662], [4.243, 7.688, 4.26], [3.316, 6.837, 6.57], [7.83, 8.439, 9.211], [5.189, 10.957, 2.818], [0.834, 5.873, 10.4], [3.345, 4.879, 4.652], [4.366, 1.623, 1.285], [7.627, 5.391, 8.771], [7.373, 7.09, 2.212], [0.689, 10.121, 5.726], [0.093, 3.83, 7.097], [0.732, 7.521, 4.524], [11.388, 1.839, 2.095], [5.59, 2.026, 5.22], [8.812, 2.637, 7.032], [8.929, 7.39, 6.485], [9.498, 9.063, 0.713], [5.948, 5.045, 4.38], [7.454, 8.761, 4.586], [2.482, 10.405, 3.56], [10.641, 1.144, 6.107], [9.543, 1.174, 9.159], [8.54, 2.034, 0.42], [5.088, 10.436, 5.956], [1.554, 7.696, 1.788]], "Ti": [[4.734, 3.123, 8.88], [10.353, 3.162, 5.934], [9.298, 0.798, 7.363], [11.12, 3.536, 2.599], [0.316, 6.871, 2.817], [3.437, 0.202, 2.523], [10.643, 5.416, 10.989], [5.255, 9.028, 10.676], [7.903, 6.778, 9.891], [8.005, 2.96, 1.89], [4.554, 6.185, 5.181], [6.494, 5.936, 0.973], [3.707, 2.882, 0.035], [9.152, 7.49, 1.435], [0.667, 10.962, 7.382]]}}, "run_times": ["r²SCAN response to a field in our DFT code, 8 runs (97 to 100 atoms): 35 to 44 s each on one H100.", "r²SCAN+rVV10 relaxation in our DFT code, 4 runs (97 to 100 atoms): 114 to 137 s each on 8 vCPUs (AMD EPYC, Intel Xeon).", "r²SCAN+rVV10 force constants in our DFT code, along moves proposed by the learned potential PET-MAD-S 1.6, 4 runs (97 to 100 atoms): 185 to 230 s each on 8 vCPUs (AMD EPYC, Intel Xeon)."]}